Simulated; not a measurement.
{"formula": "Nb5Ir4Zn", "space_group": "P4/mmm", "property": "Mössbauer parameters", "of": {"nucleus": "193Ir"}, "method": {"name": "r²SCAN", "program": "dft", "known_error": "These runs use's own PAW data, which differ from the ground state's."}, "notes": ["Spin–orbit coupling is left out, which can move the gradients at and beside Ir. In our tests it moved some heavy elements' by next to nothing, and Bi's in Bi₂Se₃ by over half."], "caution": "Some of these results are doubtful; see the notes after them.", "structure": {"cell": {"a": 2.861, "c": 19.398}, "sites": [["Nb", "1a", 0, 0, 0], ["Nb", "2g", 0, 0, 0.1997], ["Nb", "2g", 0, 0, 0.3976], ["Ir", "2h", 0.5, 0.5, 0.0991], ["Ir", "2h", 0.5, 0.5, 0.2992], ["Zn", "1d", 0.5, 0.5, 0.5]], "relaxed_in": "r²SCAN", "starting_structure": "a calculated one from the Alexandria database"}, "values": {"sites": {"Ir1": {"isomer_shift_mm_per_s": 1.1, "quadrupole_splitting_mm_per_s": 1.29, "Vzz_1e21_V_per_m2": 8.36, "asymmetry": 0, "Vzz_axis": "along c"}, "Ir2": {"isomer_shift_mm_per_s": 1.14, "quadrupole_splitting_mm_per_s": 0.99, "Vzz_1e21_V_per_m2": 6.45, "asymmetry": 0, "Vzz_axis": "along c"}}, "mean_isomer_shift_mm_per_s": 1.12}, "ground_state": {"method": "r²SCAN", "program": "dft", "energy_above_hull_meV_per_atom": null, "magnetic_order": "none"}, "notes_on_the_results": {"notes": ["The parameters are for atoms at rest. Velocities are for the γ ray of 73 keV. The splitting has the sign of eQVzz, for the ground level's tabulated quadrupole moment Q of +751 mb (Stone, IAEA, INDC(NDS)-0833, 2021). A site's number counts its element's sites in the structure's order.", "At Ir1, a coarser mesh of k-points changes the quadrupole splitting by 0.08 mm/s.", "By Löwdin's projections in the DFT code, Ir1's d orbitals hold 7.92 electrons, and dxy + dx²−y² − (dxz + dyz)/2 − dz² is −0.01, with z along the axis of Vzz; Ir2's d orbitals hold 7.89 electrons, and dxy + dx²−y² − (dxz + dyz)/2 − dz² is +0.03, with z along the axis of Vzz. These counts move charge from anions to cations, so they compare only between sites with like neighbours, and to about 0.03 electron. A positive imbalance makes Vzz more positive, but uneven p orbitals, which aren't counted, often outweigh it.", "The isomer shift is against Ir metal, from the density at the nucleus by a straight line that is fitted to the measured shifts of 7 sites. So few sites make the known error itself unsure, and five of them are complex ions, which we calculated in salts of our own choice.", "The remaining notes are on the crystal's structure and ground state.", "We don't give the energy above the hull, which is in doubt."]}, "run_times": {"this_property": ["r²SCAN single point with electric field gradients (10 atoms, 2,352 k-points): 3.0 min on 4 vCPUs (Intel Xeon).", "r²SCAN single point with electric field gradients on a coarser k-mesh as a check (10 atoms, 1,156 k-points): 28 s on 4 vCPUs (Intel Xeon).", "r²SCAN single point (10 atoms, 576 k-points): 29 s on 4 vCPUs (AMD EPYC).", "Together these used 16 vCPU-minutes."]}}